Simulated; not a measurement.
{"formula": "SrH2Br4", "space_group": "I-42d", "property": "effective masses", "method": {"name": "r²SCAN+rVV10 without spin–orbit coupling or phonons, as the bare bands' conductivity masses, averaged over each edge's carriers at 300 K", "program": "The DFT code and BoltzTraP2 26.3.1", "known_error": "In our tests against HSE06 with spin–orbit coupling, r²SCAN's mean masses were 8% off for the electrons of 12 semiconductors and 13% off for the holes of nine, which were mostly too light."}, "notes": ["A carrier's mass is the harmonic mean over directions.", "The distance to the next band is the least at one k-point, among the states within 0.1 eV of the edge.", "The remaining notes are on the crystal's structure and ground state.", "The gap of a halide in r²SCAN+rVV10 is typically 25 to 35% too narrow, by our tests."], "structure": {"cell": {"a": 9.418, "c": 7.97}, "sites": [["Sr", "4a", 0, 0, 0], ["H", "8d", 0.306, 0.25, 0.125], ["Br", "16e", 0.0709, 0.6926, 0.9037]], "relaxed_in": "r²SCAN+rVV10", "starting_structure": "a calculated one from the Alexandria database"}, "values": {"electron_mass_mₑ": 1.3, "electron_masses_by_direction_mₑ": {"in the ab plane": 1.2, "along c": 1.6}, "electron_density_of_states_mass_mₑ": 1.2, "effective_density_of_conduction_states_at_300_K_per_cm3": 3.5e+19, "conduction_bottom_at": "Γ", "distance_to_the_next_conduction_band_eV": 0.3, "hole_mass_mₑ": 2.4, "hole_masses_by_direction_mₑ": {"in the ab plane": 7.5, "along c": 1.0}, "hole_density_of_states_mass_mₑ": 4.0, "effective_density_of_valence_states_at_300_K_per_cm3": 2e+20, "valence_top_at": "Γ", "distance_to_the_next_valence_band_eV": 0.03}, "ground_state": {"method": "r²SCAN+rVV10", "program": "dft", "energy_above_hull_meV_per_atom": 50, "magnetic_order": "none"}, "run_times": {"this_property": ["r²SCAN+rVV10 single point with band energies (14 atoms, 3×3×3 k-mesh, bands at 27 k-points): 13 s on 4 vCPUs (Intel Xeon).", "r²SCAN+rVV10 single point with band energies, 4 runs (14 atoms, 3×3×3 k-mesh): from 9 s (bands at 153 k-points) to 24 s (bands at 320 k-points) on 16 vCPUs, summing to 66 s.", "BoltzTraP2, band interpolation and Boltzmann transport (14 atoms, 6 bands, 303 irreducible k-points): 5 s on 4 vCPUs (Intel Xeon).", "Together these used 19 vCPU-minutes."]}}